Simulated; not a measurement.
{"formula": "Zr2Fe2Si2C", "space_group": "C2/m", "property": "band gap", "method": {"name": "HSE06, without phonons or spin–orbit coupling", "program": "dft", "known_error": "In our tests HSE06 closed several narrow gaps, of up to 0.3 eV, and an optical one of 0.75 eV. A zero can also be false where the real crystal has a lower symmetry."}, "notes": ["The remaining notes are on the crystal's structure and ground state.", "r²SCAN puts the magnetic metals Cr, Fe and Co too low in energy beside many of their compounds, so one that has been made can seem unstable, most of all where that element is among its competing phases.", "r²SCAN can give a metal moments that are too large, or that the real one lacks, and can choose the wrong order."], "values": {"band_gap_eV": 0.0}, "structure": {"cell": {"a": 10.161, "b": 3.595, "c": 6.533, "beta": 124.84}, "sites": [["Zr", "4i", 0.4335, 0, 0.7081], ["Fe", "4i", 0.2075, 0, 0.0898], ["Si", "4i", 0.1394, 0, 0.6674], ["C", "2a", 0, 0, 0]], "relaxed_in": "r²SCAN", "starting_structure": "a calculated one, made by putting other elements into a structure from the Materials Project or the Crystallography Open Database and relaxing it with the learned potential PET-OMat"}, "ground_state": {"method": "r²SCAN", "program": "dft", "energy_above_hull_meV_per_atom": 52, "band_gap_eV": 0.0, "magnetic_order": "antiferromagnetic"}, "notes_on_the_results": {"notes": ["The valence and conduction bands overlap, by at least 0.45 eV."]}, "run_times": {"this_property": ["HSE06 single point with band energies (14 atoms, 80 k-points, bands at 13 k-points, spin-polarised): 2.0 min on 16 vCPUs (Intel Xeon).", "HSE06 single point (14 atoms, 80 k-points, spin-polarised): 77 s on 16 vCPUs (Intel Xeon).", "Together these used 53 vCPU-minutes."]}}